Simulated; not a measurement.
{"formula": "FeRuP4", "space_group": "P2/m", "property": "lattice thermal conductivity", "of": {"temperature_K": 600}, "method": {"name": "the phonons' Boltzmann equation with three-phonon, four-phonon and isotope scattering, and wave-like tunnelling between branches, on forces from r²SCAN", "program": "The DFT code, phono3py 4.13 and FourPhonon 1.3, with our own scripts for the force constants", "known_error": "In our test of r²SCAN near 300 K on 44 crystals that are bonded in three dimensions, it lay typically 13% above single crystals' measured values and 50% above polycrystals', and one in ten was off by a factor of 2."}, "notes": ["Fe and Ru are ordered here on sites with like surroundings, over which a real sample may mix them at random. The conductivity is the ordered model's. Scattering by disorder is left out, so the disordered alloy's may be several times lower, above all where it mixes unlike masses.", "The conductivity is a mean over directions, for the perfect lattice as it is at 0 K, whether or not that survives to this temperature.", "The force constants were fitted to the forces in 244 randomly displaced supercells, with Born charges found by perturbation theory with r²SCAN.", "The strongest bonds set the cubic forces' share, which says little of a loosely held atom.", "The carriers' medians are weighted by the heat that each mode carries, and that of the free path needn't be the product of the other two. These medians follow whichever modes still carry the heat, so more scattering can raise them.", "Branches are counted from the lowest at each wavevector.", "The phonons' mesh has 2,079 wavevectors, and a listed mode's share of the heat is that of all its equivalent wavevectors together. The modes nearest Γ also stand for the longer waves that the mesh misses, so their shares, and those of the lowest frequencies, depend on the mesh.", "Tunnelling between branches is in the conductivity, and is left out of the shares of the heat and of the medians.", "The grains' walls are taken to scatter every phonon. The values by axis within one grain include tunnelling.", "An element's sites are numbered in the order in which the structure lists them.", "Wavevectors q are in the reciprocal axes of the conventional cell.", "The remaining notes are on the crystal's structure and ground state.", "r²SCAN puts the magnetic metals Cr, Fe and Co too low in energy beside many of their compounds, so one that has been made can seem unstable, most of all where that element is among its competing phases."], "caution": "The crystal's structure or ground state is in some doubt; see the notes after the results.", "values": {"conductivity_W_per_m_K": 21, "conductivity_by_axis_W_per_m_K": {"a": 20, "b": 23, "c": 19}, "isotopically_pure_conductivity_W_per_m_K": 21, "conductivity_in_100_nm_grains_W_per_m_K": 14, "conductivity_by_axis_within_one_100_nm_grain_W_per_m_K": {"a": 13, "b": 17, "c": 13}, "frequency_below_which_heat_is_carried_in_100_nm_grains_cm-1": {"50%": 181, "90%": 315}, "percent_of_heat_by_the_lowest_three_branches_in_100_nm_grains": 60, "lattice_thermal_diffusivity_mm2_per_s": 7.2, "isochoric_heat_capacity_MJ_per_m3_K": 2.88, "heat_carriers": {"median_free_path_nm": 25, "median_speed_km_per_s": 4.1, "median_lifetime_ps": 6.5, "percent_of_heat_capacity_that_carries_half_the_heat": 3.2}, "frequency_below_which_heat_is_carried_cm-1": {"50%": 148, "90%": 300}, "percent_of_heat_by_frequency_cm-1": {"0 to 50": 12, "50 to 100": 19, "100 to 150": 20, "150 to 200": 16, "200 to 250": 13, "250 to 300": 10, "300 to 350": 7, "over 350": 3}, "percent_of_heat_by_branch": {"1": 25, "2": 20, "3": 24, "4": 8, "5": 5, "6": 3, "7 to 18": 14}, "modes_that_carry_the_most_heat": [{"branch": 3, "at": "q = (1/11, 0, 0)", "equivalent_wavevectors": 2, "frequency_cm-1": 51, "speed_km_per_s": 8.4, "lifetime_ps": 53, "percent_of_heat": 1.7}, {"branch": 1, "at": "q = (0, 0, 1/9)", "equivalent_wavevectors": 2, "frequency_cm-1": 28, "speed_km_per_s": 4.3, "lifetime_ps": 140, "percent_of_heat": 1.3}, {"branch": 3, "at": "q = (0, 1/21, 0)", "equivalent_wavevectors": 2, "frequency_cm-1": 42, "speed_km_per_s": 7.5, "lifetime_ps": 56, "percent_of_heat": 1.2}, {"branch": 1, "at": "q = (1/11, 1/21, 0)", "equivalent_wavevectors": 4, "frequency_cm-1": 38, "speed_km_per_s": 4.6, "lifetime_ps": 73, "percent_of_heat": 1.2}, {"branch": 1, "at": "q = (0, 1/21, 0)", "equivalent_wavevectors": 2, "frequency_cm-1": 24, "speed_km_per_s": 4.3, "lifetime_ps": 150, "percent_of_heat": 1.1}, {"branch": 3, "at": "q = (0, 1/21, 1/9)", "equivalent_wavevectors": 4, "frequency_cm-1": 67, "speed_km_per_s": 8.0, "lifetime_ps": 22, "percent_of_heat": 1.1}, {"branch": 3, "at": "q = (0, 0, 1/9)", "equivalent_wavevectors": 2, "frequency_cm-1": 58, "speed_km_per_s": 8.9, "lifetime_ps": 25, "percent_of_heat": 0.9}, {"branch": 3, "at": "q = (1/11, 1/21, 0)", "equivalent_wavevectors": 4, "frequency_cm-1": 72, "speed_km_per_s": 8.5, "lifetime_ps": 14, "percent_of_heat": 0.7}], "heat_capacity_weighted_anharmonic_linewidth_percent_of_frequency": 0.68, "cubic_forces_at_classical_thermal_displacements_percent_of_harmonic": 16, "four_phonon_percent_of_heat_carrying_phonons_scattering": 7, "tunnelling_percent_of_conductivity": 1}, "structure": {"cell": {"a": 5.023, "b": 2.82, "c": 5.771, "beta": 90.04}, "sites": [["Fe", "1a", 0, 0, 0], ["Ru", "1h", 0.5, 0.5, 0.5], ["P", "2m", 0.1584, 0, 0.6349], ["P", "2n", 0.3247, 0.5, 0.1221]], "relaxed_in": "r²SCAN", "starting_structure": "a calculated one from the Open Quantum Materials Database"}, "ground_state": {"method": "r²SCAN", "program": "dft", "energy_above_hull_meV_per_atom": 22, "magnetic_order": "none"}, "notes_on_the_results": {"notes": ["The conductivity would be 9% higher without four-phonon scattering, and 2% lower in the relaxation-time approximation.", "Our own correction for the longest sound waves, which phono3py's mesh samples poorly, gives 7% of the conductivity.", "By the fitted force constants, the lowest optical mode at Γ is 211 cm⁻¹, moving the atoms mostly along b, with 56% of its kinetic energy on P (45% on P2 and 11% on P1), 29% on Ru and 15% on Fe; and the lowest mode of the waves that double the cell, at q = (1/2, 1/2, 0), is 112 cm⁻¹, with 66% of its kinetic energy on Ru and 31% on P (16% on P1 and 16% on P2). A mode can be low because its atoms are heavy, so these shares needn't show which atom is held most loosely.", "A separate calculation of its harmonic spectrum, by frozen waves, found no imaginary mode at its own wavevectors.", "The remaining notes are on the crystal's structure and ground state.", "In r²SCAN, a gap as narrow as this crystal's is often half the real one, or less."]}, "run_times": {"this_property": ["Drawing of randomly displaced supercells: 2 s on 4 vCPUs (AMD EPYC).", "r²SCAN single point, 14 runs (30 atoms): from 6 s (24 k-points) to 11 s (40 k-points) on 16 vCPUs (AMD EPYC), summing to 2.0 min.", "r²SCAN single point, 234 runs: from 8 s (18 atoms, 3×3×3 k-mesh) to 32 s (30 atoms, 18 k-points) on 4 vCPUs (AMD EPYC), summing to 56 min.", "r²SCAN DFPT permittivity and Born charges with their ground state (6 atoms, 252 k-points, further k-points of its own for the field's response): 15 s on 16 vCPUs (AMD EPYC).", "phono3py and FourPhonon, phonon Boltzmann transport with three-phonon scattering and randomly sampled four-phonon processes, after a fit of force constants to given forces (6 atoms, 2,079 three-phonon q-points): 7.1 min on 16 vCPUs (AMD EPYC).", "Together these used 6.2 vCPU-hours."]}}